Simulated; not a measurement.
{"formula": "Al8BC5", "space_group": "R-3m", "property": "relaxed structure and formation energy", "method": {"name": "r²SCAN", "program": "dft", "known_error": "On alloys and other crystals with few anions or none in our tests, it missed measured formation enthalpies by 0.05 eV per atom and volumes by 1.5% on average. Its competing phases and elements may have used any of our builds. Put on one zero, their energies agreed within 0.13 meV per atom in nine of ten, but about one magnetic run in fifty ended in another state."}, "notes": ["A learned potential took the relaxation's first steps, and DFT finished it. No distortion of lower symmetry was looked for, except any that an order of spins or orbitals brings, so the crystal may be unstable against one.", "The hull is built from a list of measured and predicted phases of these elements, in the same method. Most of those were relaxed by a learned potential and then loosely by DFT, which in a few left the potential's cell as it was.", "The states at the Fermi level are averaged over about 0.1 eV.", "A label such as Al1 counts that element's sites, in the structure's order.", "The formation energy is relative to fcc Al, α-rhombohedral B and graphite.", "Our list of phases has no other structure of this formula, so none was compared.", "The relaxed crystal is itself among the listed phases, one from the Materials Project."], "values": {"formation_energy_eV_per_atom": -0.154, "energy_above_hull_meV_per_atom": 59, "cohesive_energy_eV_per_atom": 5.37, "band_gap_eV": 0.0, "states_at_fermi_level_per_eV_per_atom": 0.22, "unenhanced_sommerfeld_coefficient_mJ_per_K2_per_mol_of_atoms": 0.53, "density_g_per_cm3": 2.88, "volume_Å3_per_atom": 11.79, "magnetic_order": "none", "dimensions_of_bonding": 3, "is_polar": false, "nearest_neighbours_Å": {"Al–C": 1.92, "Al–B": 2.22}, "neighbours": {"Al1 and Al4": "4 C at 1.97 to 2.18 Å and 3 Al at 2.67 Å [AlC₄, with angles of 99, 100, 117 and 118°]", "Al2": "4 C (1 at 1.92 and 3 at 2.18 Å) [AlC₄ tetrahedron, uneven bonds, angles 101 to 117°]", "Al3": "1 C at 1.95 Å and 3 B at 2.22 Å [AlCB₃ tetrahedron, angles 98 to 119°]", "B": "6 Al at 2.22 Å", "C1": "6 Al at 2.18 Å", "C2 and C3": "5 Al at 1.92 to 2.18 Å"}, "lowest_mixture_of_other_formulas": [{"formula": "Al4C3", "space_group": "R-3m", "share_of_atoms": 0.625, "formation_energy_eV_per_atom": -0.22, "structure_is_from": "the Materials Project"}, {"formula": "Al3BC", "space_group": "Pnma", "share_of_atoms": 0.312, "formation_energy_eV_per_atom": -0.197, "structure_is_from": "our own calculations"}, {"formula": "Al3BC3", "space_group": "P6_3cm", "share_of_atoms": 0.062, "formation_energy_eV_per_atom": -0.22, "structure_is_from": "the Materials Project"}], "energy_above_that_mixture_meV_per_atom": 59}, "structure": {"cell": {"a": 3.365, "c": 50.509}, "sites": [["Al", "6c", 0, 0, 0.0658], ["Al", "6c", 0, 0, 0.147], ["Al", "6c", 0, 0, 0.3547], ["Al", "6c", 0, 0, 0.4355], ["B", "3a", 0, 0, 0], ["C", "3b", 0, 0, 0.5], ["C", "6c", 0, 0, 0.1091], ["C", "6c", 0, 0, 0.3933]], "relaxed_in": "r²SCAN", "before_relaxation": {"source": "a calculated one from the Materials Project", "space_group": "R-3m", "cell": {"a": 3.388, "c": 50.491}, "sites": [["Al", "6c", 0, 0, 0.0644], ["Al", "6c", 0, 0, 0.1468], ["Al", "6c", 0, 0, 0.3537], ["Al", "6c", 0, 0, 0.435], ["B", "3a", 0, 0, 0], ["C", "3b", 0, 0, 0.5], ["C", "6c", 0, 0, 0.1086], ["C", "6c", 0, 0, 0.3926]]}}, "notes_on_the_results": {"notes": ["Through their 4 C, Al1 and Al4 each share edges with 3 Al, and corners with 10 Al (Al–C–Al 99 to 180°). Through its 4 C, Al2 shares edges with 3 Al, and corners with 13 Al (Al–C–Al 100 to 180°). Through its 1 C, Al3 shares corners with 4 Al (Al–C–Al 99 to 180°). That count leaves out B.", "No moments survive from a start with parallel spins."]}, "run_times": {"relaxation_and_ground_state": ["The learned potential PET-MAD, first guess at the structure, which DFT may not use (14 atoms): 16 s on 4 vCPUs (AMD EPYC).", "r²SCAN single point, 4 runs (14 atoms): from 12 s (64 k-points, spin-polarised) to 19 s (256 k-points, spin-polarised, light settings) on 4 vCPUs (Intel Xeon), summing to 57 s.", "r²SCAN relaxation (14 atoms, 242 k-points, 8 steps): 4 s on 16 vCPUs (AMD EPYC).", "r²SCAN single point with band energies (14 atoms, 361 k-points, bands at 148 k-points): 13 s on 4 vCPUs (Intel Xeon 6975P-C).", "Together these used 6.8 vCPU-minutes."]}}